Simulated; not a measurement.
{"formula": "(N2H5)(N5)", "space_group": "P2_1/c", "property": "relaxed structure and formation energy", "method": {"name": "r²SCAN+rVV10", "program": "dft", "known_error": "On molecular and organic crystals with hydrogen in our tests, none with a Hubbard U, it put 14 formation energies 0.1 eV per atom below their measured enthalpies, and made volumes 5% too small, on average. Its competing phases and elements may have used any of our builds. Put on one zero, their energies agreed within 0.13 meV per atom in nine of ten, but about one magnetic run in fifty ended in another state."}, "notes": ["The hull is built from a list of measured and predicted phases of these elements, in the same method. Most of those were relaxed by a learned potential and then loosely by DFT, which in a few left the potential's cell as it was.", "The formation energy leaves out zero-point energy, which matters with so much hydrogen, and in our tests those of compounds rich in N–H bonds lay 0.06 to 0.19 eV per atom below their measured enthalpies.", "The cohesive energy is relative to free atoms, and not to free molecules.", "A label such as N1 counts that element's sites, in the structure's order.", "The formation energy is relative to N₂ molecules and H₂ molecules.", "Our list of phases has no other structure of this formula, so none was compared.", "In a crystal of molecules, the gap in r²SCAN+rVV10 was typically 35 to 45% narrower than by G₀W₀ in our tests."], "values": {"formation_energy_eV_per_atom": 0.06, "energy_above_hull_meV_per_atom": 283, "cohesive_energy_eV_per_atom": 3.71, "band_gap_eV": 5.32, "gap_is_direct": false, "least_direct_gap_eV": 5.37, "density_g_per_cm3": 1.7, "volume_Å3_per_atom": 8.4, "magnetic_order": "none", "dimensions_of_bonding": 0, "is_polar": false, "nearest_neighbours_Å": {"N–H": 1.02, "N–N": 1.31}, "neighbours": {"N1, N2, N3, N4 and N6": "2 N at 1.31 to 1.32 Å (108° apart)", "N5": "3 H (1 at 1.03, 1 at 1.04 and 1 at 1.05 Å) and 1 N at 1.44 Å", "N7": "2 H at 1.02 Å (107° apart) and 1 N at 1.44 Å", "H1, H4 and H5": "1 N at 1.02 to 1.03 Å, facing 1 N at 2.02 to 2.15 Å (N–H···N 141 to 170°)", "H2 and H3": "1 N at 1.04 to 1.05 Å, facing 1 N at 1.86 to 1.93 Å (N–H···N 161 to 169°)"}, "lowest_mixture_of_other_formulas": [{"formula": "NH3", "space_group": "P2_13", "share_of_atoms": 0.556, "formation_energy_eV_per_atom": -0.365, "structure_is_from": "the Materials Project"}, {"formula": "N2", "space_group": "P4_2/mnm", "share_of_atoms": 0.444, "formation_energy_eV_per_atom": -0.047, "structure_is_from": "the Materials Project"}], "energy_above_that_mixture_meV_per_atom": 283}, "measured": ["The calculation began from the structure of COD 7237642 (doi:10.1039/C9TA01077G).", "Measured on N2H5N5 (solid): density 1.62 g/cm³ (single crystal).", "Measured on N2H5N5 (solid): density 1.583 g/cm³.", "Measured: volume 8.82 Å³/atom (150 K, diffraction)."], "structure": {"cell": {"a": 6.45, "b": 11.869, "c": 5.315, "beta": 97.6}, "sites": [["N", "4e", 0.0295, 0.1598, 0.059], ["N", "4e", 0.0512, 0.1086, 0.8441], ["N", "4e", 0.1996, 0.1407, 0.2193], ["N", "4e", 0.2343, 0.0583, 0.8709], ["N", "4e", 0.2759, 0.6471, 0.0744], ["N", "4e", 0.3264, 0.0777, 0.1032], ["N", "4e", 0.409, 0.6571, 0.878], ["H", "4e", 0.1242, 0.6506, -0.0152], ["H", "4e", 0.3075, 0.7166, 0.1943], ["H", "4e", 0.2961, 0.5732, 0.1796], ["H", "4e", 0.3946, 0.5839, 0.7757], ["H", "4e", 0.4404, 0.1604, 0.5333]], "relaxed_in": "r²SCAN+rVV10", "before_relaxation": {"source": "a measured one from the Crystallography Open Database", "space_group": "P2_1/c", "cell": {"a": 6.453, "b": 12.247, "c": 5.407, "beta": 97.77}, "sites": [["N", "4e", 0.0309, 0.1599, 0.0476], ["N", "4e", 0.0554, 0.1088, 0.8379], ["N", "4e", 0.198, 0.1394, 0.2122], ["N", "4e", 0.2359, 0.0573, 0.871], ["N", "4e", 0.2718, 0.6461, 0.0779], ["N", "4e", 0.3242, 0.0758, 0.1035], ["N", "4e", 0.4048, 0.6597, 0.8845], ["H", "4e", 0.1354, 0.6462, 0.0078], ["H", "4e", 0.2942, 0.7021, 0.1891], ["H", "4e", 0.3022, 0.5816, 0.1582], ["H", "4e", 0.39, 0.5992, 0.793], ["H", "4e", 0.472, 0.1603, 0.542]]}}, "notes_on_the_results": {"notes": ["DFT reaches this structure both by itself and after a learned potential has taken the relaxation's first steps. No distortion of lower symmetry was looked for, except any that an order of spins or orbitals brings, so the crystal may be unstable against one.", "The strongest bonds, judged by their lengths, form separate N₂H₅ and N₅ groups, and the shortest contact between those is N–H at 1.86 Å. That joins two of one kind of part, and not parts of different kinds. Between atoms other than H it is N–N at 2.89 Å.", "No moments survive from a start with parallel spins.", "The band gap is indirect, from a point near k = (0.37, 0, −0.11) to Γ. The least direct gap lies at a point near k = (0.07, 0, −0.05). Here k is in the reciprocal axes of the conventional cell."]}, "run_times": {"relaxation_and_ground_state": ["The learned potential PET-MAD, first guess at the structure, which DFT may not use (48 atoms): 32 s on 4 vCPUs (AMD EPYC).", "r²SCAN+rVV10 single point, 2 runs (48 atoms, 24 k-points, spin-polarised): 9 to 12 s each on 16 vCPUs (AMD EPYC).", "r²SCAN+rVV10 relaxation, 5 runs (48 atoms): from 7 s (24 k-points, 2 steps) to 19 s (24 k-points, 13 steps) on 16 vCPUs (AMD EPYC), summing to 69 s.", "r²SCAN+rVV10 single point with band energies, 3 runs (48 atoms, 24 k-points): from 8 s (bands at 20 k-points) to 11 s (bands at 77 k-points) on 16 vCPUs (AMD EPYC), summing to 28 s.", "Together these used 34 vCPU-minutes."]}}